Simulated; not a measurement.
{"formula": "RbCoCrF6", "space_group": "C2/m", "property": "relaxed structure and formation energy", "method": {"name": "r²SCAN+U (U = 2.3 eV on Co and 1 eV on Cr)", "program": "dft", "known_error": "On oxides and halides with a U in our tests, it missed measured formation enthalpies by 0.03 eV per atom and volumes by 1% on average. Its competing phases and elements may have used any of our builds. Put on one zero, their energies agreed within 0.13 meV per atom in nine of ten, but about one magnetic run in fifty ended in another state."}, "notes": ["A learned potential took the relaxation's first steps, and DFT finished it. No distortion of lower symmetry was looked for, except any that an order of spins or orbitals brings, so the crystal may be unstable against one.", "The hull is built from a list of measured and predicted phases of these elements, in the same method. Most of those were relaxed by a learned potential and then loosely by DFT, which in a few left the potential's cell as it was.", "The energies of the metals with a U, and of O₂, F₂ and Cl₂, each have a shift that is fitted to measured formation enthalpies.", "In our tests on fluorides of Cr and Co, the method favoured the metal's higher valence by about 0.2 eV per metal atom, which bears on the energy above the hull.", "A label such as Cr1 counts that element's sites, in the structure's order.", "The formation energy is relative to bcc Rb, Co's fitted energy, Cr's fitted energy and F₂'s fitted energy.", "In our tests on five chlorides and bromides, the gap in r²SCAN with a U was up to 1.5 eV too narrow. We have tested no fluoride, whose gap may be several eV too narrow.", "r²SCAN+U can choose the wrong magnetic order, or give one to a crystal that really has none.", "With a U, an order of the d orbitals can distort a crystal far more than it really does."], "caution": "Some of these results are doubtful; see the notes after them.", "values": {"formation_energy_eV_per_atom": -2.862, "energy_above_hull_meV_per_atom": 0, "band_gap_eV": 2.67, "gap_is_direct": true, "least_direct_gap_eV": 2.67, "density_g_per_cm3": 3.78, "volume_Å3_per_atom": 15.17, "magnetic_order": "ferrimagnetic", "kind_of_order_is_decided_in_this_method": true, "net_moment_μB_per_formula_unit": 0.0, "dimensions_of_bonding": 3, "is_polar": false, "nearest_neighbours_Å": {"Cr–F": 1.9, "Co–F": 1.99, "Rb–F": 2.92}, "neighbours": {"Rb": "6 F at 2.92 to 3.41 Å [7 more F at 3.59 to 3.65 Å]", "Co": "6 F (2 at 1.99, 2 at 2.04 and 2 at 2.05 Å) [CoF₆ octahedron, angles 85 to 95°]", "Cr1 and Cr2": "6 F at 1.90 to 1.92 Å [CrF₆ octahedron, angles 87 to 93°]", "F1": "2 Cr at 1.92 Å (142° apart) and 1 Rb at 3.41 Å", "F2": "2 Co at 1.99 Å (130° apart) and 1 Rb at 2.92 Å", "F3 and F4": "1 Cr at 1.90 Å, 1 Co at 2.04 to 2.05 Å (Cr–F–Co 135°) and 1 Rb at 3.07 to 3.14 Å"}, "shortest_distances_of_other_pairs_Å": {"Co–Co": 3.61, "Co–Cr": 3.64, "Cr–Cr": 3.64}, "lowest_mixture_of_other_formulas": [{"formula": "CoF2", "space_group": "P4_2/mnm", "share_of_atoms": 0.333, "formation_energy_eV_per_atom": -2.363, "structure_is_from": "the Materials Project"}, {"formula": "Rb2Cr5F17", "space_group": "Cmcm", "share_of_atoms": 0.333, "formation_energy_eV_per_atom": -3.085}, {"formula": "Rb2CrF5", "space_group": "Pnma", "share_of_atoms": 0.333, "formation_energy_eV_per_atom": -3.13, "structure_is_from": "the Materials Project"}], "energy_above_that_mixture_meV_per_atom": -2}, "structure": {"cell": {"a": 12.654, "b": 7.224, "c": 7.287, "beta": 124.94}, "sites": [["Rb", "4i", 0.3882, 0, 0.6457], ["Co", "4e", 0.25, 0.25, 0], ["Cr", "2a", 0, 0, 0], ["Cr", "2c", 0, 0, 0.5], ["F", "4i", 0.0596, 0, 0.3093], ["F", "4i", 0.3307, 0, 0.0737], ["F", "8j", 0.1227, 0.1894, 0.079], ["F", "8j", 0.1228, 0.1893, 0.6665]], "relaxed_in": "r²SCAN+U (U = 2.3 eV on Co and 1 eV on Cr)", "before_relaxation": {"source": "a calculated one from the Materials Project", "space_group": "Imma", "cell": {"a": 7.361, "b": 7.401, "c": 10.501}, "sites": [["Rb", "4e", 0, 0.25, 0.6214], ["Co", "4c", 0.25, 0.25, 0.25], ["Cr", "4a", 0, 0, 0], ["F", "4e", 0, 0.25, 0.3274], ["F", "4e", 0, 0.25, 0.9345], ["F", "16j", 0.1918, 0.0448, 0.123]]}}, "notes_on_the_results": {"notes": ["The crystal's relaxation began in space group Imma with 18 atoms in the primitive cell, and didn't keep that symmetry.", "Through its 6 F, Co shares corners with 2 Co (Co–F–Co 130°) and 4 Cr. Through its 6 F, each Cr shares corners with 4 Co and 2 Cr (Cr–F–Cr 142°). That count leaves out Rb.", "No other structure of this formula was found to lie lower.", "In rougher runs, whose k-points may differ, another magnetic order lies only 2.9 meV per Co or Cr atom above the one that is given, and has a gap in r²SCAN+U that is about 0.4 eV wider.", "Occupations of the d shells' natural orbitals, out of 1 for each spin, with U = 2.3 eV on Co and 1 eV on Cr: Co, majority 1.00 × 3, 0.99 × 2 and minority 1.00, 0.99, 0.10, 0.08, 0.03; Cr2, majority 0.97 × 3, 0.25, 0.23 and minority 0.21, 0.19, 0.09 × 2, 0.08; Cr1, majority 0.97 × 3, 0.25, 0.23 and minority 0.21, 0.19, 0.09 × 2, 0.08.", "The electrons with a U may settle in several states, and this is the lowest that a search found in this cell. The orbitals with a U have less symmetry than the starting structure, and the atoms were free to follow.", "The band gap is direct, at Γ. Both edges of the gap belong to the spin of the negative moments."]}, "run_times": {"relaxation_and_ground_state": ["r²SCAN+U single point, 10 runs (18 atoms): from 10 s (3×3×3 k-mesh, spin-polarised, light settings) to 47 s (48 k-points, spin-polarised) on 4 vCPUs, summing to 5.5 min.", "r²SCAN+U single point, 13 runs (spin-polarised): from 8 s (18 atoms, 48 k-points, light settings) to 39 s (36 atoms, 24 k-points, light settings) on 16 vCPUs, summing to 4.1 min.", "r²SCAN+U single point (36 atoms, 72 k-points, spin-polarised): 5 s on one H100 GPU.", "r²SCAN+U search for the lowest filling of the orbitals, 3 runs (18 atoms, 2×2×2 k-mesh, spin-polarised, light settings): 19 s to 9.9 min each on 4 vCPUs, summing to 16 min.", "r²SCAN+U relaxation (18 atoms, 45 k-points, spin-polarised, 6 steps): 57 s on 4 vCPUs (Intel Xeon 6975P-C).", "r²SCAN+U relaxation, 4 runs (18 atoms, spin-polarised): from 8 s (48 k-points, 2 steps) to 36 s (144 k-points, 5 steps) on 16 vCPUs (AMD EPYC), summing to 74 s.", "r²SCAN+U relaxation (18 atoms, 5×5×5 k-mesh, spin-polarised, 2 steps): 4 s on one H100 GPU.", "r²SCAN+U single point with band energies, 2 runs (18 atoms, 144 k-points, spin-polarised): 21 s (bands at 41 k-points) and 37 s (bands at 88 k-points) on 16 vCPUs (AMD EPYC).", "Together these used 3.2 vCPU-hours and 9 s of an H100."]}}